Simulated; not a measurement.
{"formula": "La2HfRh4As3", "space_group": "P-4m2", "property": "plasma frequency and Fermi velocity", "method": {"name": "r²SCAN", "program": "The DFT code and BoltzTraP2 26.3.1", "known_error": "In our tests on 28 metals, its plasma frequencies missed the measured ones by 13% in the median and were mostly too high, most of all in the magnets Fe and FeSn, at 1.7 and 2.6 times the measured."}, "notes": ["BoltzTraP2 interpolated the bands from 276 irreducible k-points. The sums over the Fermi surface are at 300 K, without spin–orbit coupling. The plasma frequency is Drude's, unscreened. All electrons are taken to have one mean free path λ, which isn't calculated. Correlations that make electrons heavier are left out."], "values": {"plasma_frequency_eV": 1.84, "rms_fermi_velocity_1e5_m_per_s": 2.07, "resistivity_times_mean_free_path_1e-16_ohm_m2": 33.8, "lowest_plasma_frequency_eV": 1.65, "highest_plasma_frequency_eV": 1.93, "resistivity_times_mean_free_path_along_best_axis_1e-16_ohm_m2": 30.0, "resistivity_times_mean_free_path_along_worst_axis_1e-16_ohm_m2": 45.1}, "structure": {"cell": {"a": 4.159, "c": 11.043}, "sites": [["La", "2g", 0, 0.5, 0.269], ["Hf", "1a", 0, 0, 0], ["Rh", "1c", 0.5, 0.5, 0.5], ["Rh", "1d", 0, 0, 0.5], ["Rh", "2g", 0, 0.5, 0.8576], ["As", "1b", 0.5, 0.5, 0], ["As", "2g", 0, 0.5, 0.6318]], "relaxed_in": "r²SCAN", "starting_structure": "a calculated one from the Alexandria database"}, "ground_state": {"method": "r²SCAN", "program": "dft", "energy_above_hull_meV_per_atom": 138, "magnetic_order": "none"}, "notes_on_the_results": {"notes": ["The plasma frequency is 1.93 eV in the ab plane and 1.65 along c, with a root mean square of 1.84. On their own k-mesh, these sums have 0.58 states per eV and atom at the Fermi level.", "The resistivity times λ is 30.0 × 10⁻¹⁶ Ω m² in the ab plane and 45.1 along c, with a harmonic mean of 33.8."]}, "run_times": {"this_property": ["r²SCAN single point with band energies (10 atoms, 256 k-points, bands at 50 k-points): 37 s on 4 vCPUs (Intel Xeon).", "r²SCAN single point with band energies, 4 runs (10 atoms, 256 k-points): from 22 s to 44 s (both of those: bands at 320 k-points) on 16 vCPUs, summing to 2.1 min.", "BoltzTraP2, band interpolation and Boltzmann transport, 3 runs (10 atoms, 7 bands): from 3 s (276 irreducible k-points) to 4 s (115 irreducible k-points) on 4 vCPUs (AMD EPYC), summing to 11 s.", "Together these used 37 vCPU-minutes."]}}